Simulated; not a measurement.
{"material": "amorphous Al₈₁Nb₁₉ oxide", "family": "amorphous high-κ oxides", "design": {"base": "Al", "second": "Nb", "second_percent": 19, "third": null, "third_percent": 0, "fourth": null, "fourth_percent": 0, "nitrogen": 0}, "nominal_atomic_percent": {"Al": 30.11, "Nb": 7.06, "O": 62.83}, "method": "The learned potential PET-MAD-S 1.6 cooled 6 melts of about 100 atoms (starting temperature 3000 to 3500 K) at 65 to 77 K/ps, with its pressure corrected to DFT's, to 45% of their starting temperature, and then to 300 K in a few ps. r²SCAN+rVV10 then relaxed each glass's atoms and volume at 0 K. Springs kept the hot anions from pairing. So fast a quench leaves more disorder than a real glass has, and the composition may really crystallise or unmix. VASP then calculated the cells in r²SCAN+rVV10 at one k-point, without spin. A cell counts as relaxed if no force is over 0.15 eV/Å. A learned potential proposes how the ions follow a strain or a field, and directions in which it slides are pinned. That can leave one cell's modulus a fifth too high. The moduli are Voigt's averages, an upper bound. Neighbours are counted within 1.32 times the cation's usual distance to its three nearest anions, and their means are over the cations. The mean bond length averages each kind of bond's median. The formation energy is from the elements' crystals and molecules, whose runs had their own cutoff and k-meshes, with no correction. The electrons' responses are plain r²SCAN's. The spectrum is of independent electrons on a finer mesh, with the empty bands raised by HSE06's shift. Tauc's line is fitted where α is 30,000 to 200,000 per cm, and no gap is given where it ends well below the cells' lowest transitions. The index is at 633 nm, from ε∞ in a finite field, with that spectrum's dispersion.", "check_against_measurements": {"summary": "Against measurements on dense films and bulk glasses of oxides and oxynitrides, this method's mean error, and its root-mean-square error in a change, were: density 1% low and 5% (45 cases); Young's modulus 18% low and 21% (29 cases); index 1% high and 3% (34 cases); dielectric constant κ 3% low and 37% (76 cases); Tauc gap 13% low and 23% (31 cases, and 1 with no value). Over amorphous materials of all sorts, they were 1% high and 2% for 50 bond lengths, and 1% high and 13% for 53 coordination numbers. No formation energy or thermal conductivity was compared.", "properties": {"density": {"bar": "met", "least_change_taken_as_resolved": "12%"}, "Young's modulus": {"bar": "missed, with an error in a change of 21% (23% among films), against a bar of 11% and 64% for predicting no change", "least_change_taken_as_resolved": "26%"}, "refractive index": {"bar": "missed, with an error in a change of 4.1% among films, against a bar of 3.5% and 19% for predicting no change", "least_change_taken_as_resolved": "7%"}, "dielectric constant κ": {"bar": "missed, with an error in a change of 37% (45% among films), against a bar of 15% and 90% for predicting no change", "least_change_taken_as_resolved": "57%"}, "Tauc gap": {"bar": "missed, with an error in a change of 23%, against a bar of 9% and 39% for predicting no change", "least_change_taken_as_resolved": "26%"}, "mean bond length": {"bar": "missed, with an error in a change of 2.7% among films, against a bar of 2% and 22% for predicting no change", "least_change_taken_as_resolved": "4%"}, "mean coordination number": {"bar": "missed, with an error in a change of 13% (15% among films), against a bar of 10% and 69% for predicting no change", "least_change_taken_as_resolved": "17%"}}}, "density_g_per_cm3": {"mean": 3.665, "standard_error": 0.045, "cells": 6}, "youngs_modulus_gpa": {"mean": 144.39, "standard_error": 6.293, "cells": 6}, "refractive_index": {"mean": 1.834, "standard_error": 0.013, "cells": 4}, "static_dielectric_constant": {"mean": 11.271, "standard_error": 0.459, "cells": 4}, "tauc_gap_ev": {"mean": 4.45, "standard_error": 0.106, "cells": 4}, "mean_coordination": {"mean": 4.838, "standard_error": 0.046, "cells": 6}, "mean_bond_length_angstrom": {"mean": 1.854, "standard_error": 0.006, "cells": 6}, "formation_energy_ev_per_atom": {"mean": -3.137, "standard_error": 0.003, "cells": 6}, "reuss_lower_bound_on_youngs_modulus_gpa": 133.344, "neighbours": {"Al": {"O": {"number": 4.644, "median_distance_angstrom": 1.816}}, "Nb": {"O": {"number": 5.667, "median_distance_angstrom": 1.987}}, "O": {"Al": {"number": 2.229, "median_distance_angstrom": 1.816}, "Nb": {"number": 0.635, "median_distance_angstrom": 1.987}}}, "spectrum": {"note": "Near and below the gap it includes the defect states that so fast a quench leaves.", "photon_energy_ev": [3.4, 3.9, 4.4, 4.9, 5.4, 5.9, 6.4, 6.9, 7.4], "epsilon_2": [0.0, 0.0, 0.029, 0.224, 0.668, 1.377, 1.933, 2.223, 2.219]}, "notes_on_the_results": {"remarks": ["HSE06's highest filled and lowest empty levels at Γ, which may be a defect's, lie 4.12, 4.06, 4.29, 4.22 eV apart in the cells. It puts the six levels on each side of the gap 1.19 eV further apart, on average, than r²SCAN does.", "Tauc's line is fitted to the cells' mean r²SCAN spectrum of independent electrons, raised by that much, where α is 30,000 to 200,000 cm⁻¹. α first reaches 10,000 cm⁻¹ at 4.65 eV and 100,000 cm⁻¹ at 5.55 eV.", "The cells' own indices are 1.854, 1.843, 1.794, 1.843, and those cells' mean density is 3.705 g/cm³."]}, "run_times": ["melt and quench on the learned potential PET-MAD-S 1.6 (with VASP's single points, to correct its pressure), 6 runs (97 to 102 atoms): 5,188 to 11,031 s each on 4 vCPUs (AMD EPYC).", "r²SCAN+rVV10 relaxation in VASP, 6 runs (97 to 102 atoms): 306 to 695 s each on 16 vCPUs (AMD EPYC, Intel Xeon).", "r²SCAN response to a field in VASP, 4 runs (97 to 102 atoms): 1,203 to 1,740 s each on 16 vCPUs (AMD EPYC, Intel Xeon).", "r²SCAN+rVV10 force constants in VASP, 4 runs (97 to 102 atoms): 361 to 715 s each on 16 vCPUs (AMD EPYC, Intel Xeon).", "r²SCAN+rVV10 elastic constants in VASP, 6 runs (97 to 102 atoms): 620 to 3,235 s each on 16 vCPUs (AMD EPYC, Intel Xeon).", "HSE06 levels in VASP, 4 runs (97 to 102 atoms): 117 to 193 s each on 16 vCPUs (AMD EPYC).", "r²SCAN optical spectrum in VASP, 4 runs (97 to 102 atoms): 390 to 905 s each on 16 vCPUs (AMD EPYC, Intel Xeon)."]}